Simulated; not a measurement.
{"formula": "YScGe2O7", "space_group": "C2", "property": "Seebeck coefficient against doping and temperature", "of": {"carriers": "holes"}, "method": {"name": "Boltzmann equation at a constant relaxation time, on r²SCAN's bands with spin–orbit coupling", "program": "The DFT code and BoltzTraP2 26.3.1", "known_error": "In our only tests with gaps over 1 eV in r²SCAN, on three oxides and TiCoSb, whose gaps reach 2.2 eV, it fell short of all 14 measured coefficients, typically by a third."}, "notes": ["BoltzTraP2 interpolated the bands from 196 k-points that symmetry leaves distinct, and misses further points near the edges by about 1 meV.", "Each mass is that of one parabolic band with as many holes and the same conductivity or Seebeck coefficient.", "The values without an axis are for grains of all orientations side by side. In so low a symmetry the axes are the conductivity's principal ones, which are found anew at each doping and temperature.", "While one sign of carrier conducts, the coefficient depends on how the relaxation time changes with energy, and not on its length. The second set of values has scattering in proportion to the density of states, which in doped crystals missed measurements by more, nearly always falling short, and sometimes had the wrong sign.", "Doping only moves the Fermi level in the static crystal's bands, which is crude at 10²¹ per cm³. Phonon drag and polarons are left out, and whether the crystal can be so doped or so heated isn't calculated.", "The remaining notes are on the crystal's structure and ground state.", "The gap in r²SCAN is typically 20 to 30% too narrow, by our tests."], "caution": "Some of these results are doubtful; see the notes after them.", "structure": {"cell": {"a": 6.824, "b": 8.824, "c": 4.885, "beta": 101.49}, "sites": [["Y", "2a", 0, 0, 0], ["Sc", "2a", 0, 0.6088, 0], ["Ge", "4c", 0.2279, 0.292, 0.4137], ["O", "2b", 0, 0.2335, 0.5], ["O", "4c", 0.1023, 0.7995, 0.2692], ["O", "4c", 0.214, 0.4584, 0.2174], ["O", "4c", 0.2384, 0.6359, 0.7938]], "relaxed_in": "r²SCAN", "starting_structure": "a calculated one from the Alexandria database"}, "values": {"net_doping_per_cm3": [1e+18, 1e+19, 1e+20, 1e+21], "seebeck_coefficient_microvolt_per_K": {"300 K": [658, 460, 267, 110], "600 K": [763, 565, 368, 182], "900 K": [819, 621, 423, 230]}, "seebeck_coefficient_with_scattering_by_density_of_states_microvolt_per_K": {"300 K": [593, 395, 200, 31], "600 K": [688, 490, 292, 104], "900 K": [749, 551, 353, 160]}, "seebeck_coefficient_by_axis_microvolt_per_K": {"best conducting": {"300 K": [642, 444, 251, 92], "600 K": [744, 546, 349, 164], "900 K": [801, 603, 405, 212]}, "second": {"300 K": [696, 498, 303, 137], "600 K": [798, 599, 402, 212], "900 K": [848, 650, 452, 257]}, "third": {"300 K": [704, 506, 311, 140], "600 K": [792, 593, 396, 203], "900 K": [838, 640, 441, 246]}}, "conductivity_over_relaxation_time_1e18_per_ohm_m_s": {"300 K": [0.011, 0.11, 1.0, 8.1], "600 K": [0.0065, 0.065, 0.64, 5.4], "900 K": [0.0043, 0.042, 0.42, 3.8]}, "conductivity_over_relaxation_time_by_axis_1e18_per_ohm_m_s": {"best conducting": {"300 K": [0.023, 0.23, 2.2, 15], "600 K": [0.012, 0.12, 1.2, 9.4], "900 K": [0.0072, 0.072, 0.71, 6.3]}, "second": {"300 K": [0.005, 0.05, 0.5, 4.8], "600 K": [0.004, 0.04, 0.4, 3.7], "900 K": [0.0031, 0.031, 0.31, 2.9]}, "third": {"300 K": [0.0041, 0.041, 0.42, 4.3], "600 K": [0.0033, 0.033, 0.33, 3.1], "900 K": [0.0024, 0.024, 0.24, 2.3]}}, "fermi_level_below_the_valence_band_top_eV": {"300 K": [-0.14, -0.08, -0.01, 0.07], "600 K": [-0.35, -0.23, -0.11, 0.02], "900 K": [-0.59, -0.41, -0.23, -0.04]}, "conductivity_mass_in_electron_masses": {"300 K": [2.6, 2.6, 2.7, 3.5], "600 K": [4.3, 4.4, 4.4, 5.2], "900 K": [6.6, 6.6, 6.7, 7.4]}, "seebeck_mass_in_electron_masses": {"300 K": [3.6, 3.6, 3.6, 4.0], "600 K": [4.0, 4.0, 4.1, 4.1], "900 K": [4.2, 4.2, 4.2, 4.1]}, "highest_power_factor_over_relaxation_time_1e10_W_per_m_K2_s": {"300 K": 10, "600 K": 18, "900 K": 20}, "doping_at_that_power_factor_per_cm3": {"300 K": 5e+20, "600 K": 1e+21, "900 K": 1e+21}, "seebeck_coefficient_at_that_power_factor_microvolt_per_K": {"300 K": 144, "600 K": 182, "900 K": 230}, "gap_of_these_bands_eV": 4.82}, "ground_state": {"method": "r²SCAN", "program": "dft", "energy_above_hull_meV_per_atom": 7, "magnetic_order": "none"}, "notes_on_the_results": {"notes": ["The bands have a gap of 4.82 eV, against a gap of 4.82 eV without spin–orbit coupling.", "Within 0.3 eV of their top, the valence bands have maxima at Γ (one valley), at the zone-boundary point k = (0, 0, 0.5) (one valley, 0.07 eV lower) and at the zone-boundary point k = (0, 0, 0.5) (one valley, 0.18 eV lower). Here k is in the reciprocal axes of the conventional cell. Valleys with a barrier of under 15 meV between them count as one.", "The highest power factor is sought among the dopings of 10¹⁷ to 10²¹ per cm³ that give the coefficient the carriers' own sign, and leave the Fermi level within 0.5 eV of the gap. At 600 and 900 K it is still rising at one of those limits."]}, "run_times": {"this_property": ["r²SCAN+SOC single point with band energies, 3 runs (11 atoms, 75 k-points): from 13 s (bands at 46 k-points) to 19 s (bands at 89 k-points) on 16 vCPUs (AMD EPYC), summing to 48 s.", "BoltzTraP2, band interpolation and Boltzmann transport (11 atoms, 22 bands, 196 irreducible k-points): 15 s on 4 vCPUs (AMD EPYC).", "BoltzTraP2, band interpolation and search for valleys (11 atoms, 22 bands, 196 irreducible k-points): 5 s on 4 vCPUs (AMD EPYC).", "Together these used 14 vCPU-minutes."]}}